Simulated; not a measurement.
{"formula": "Sm2Mo2O7", "space_group": "I4_1/a", "property": "relaxed structure and formation energy", "method": {"name": "r²SCAN+U (U = 2.7 eV on Mo)", "program": "our DFT code", "known_error": "On oxides and halides with a U in our tests, it missed measured formation enthalpies by 0.03 eV per atom and volumes by 1% on average. Its competing phases and elements may have used any of our builds. Put on one zero, their energies agreed within 0.13 meV per atom in nine of ten, but about one magnetic run in fifty ended in another state."}, "notes": ["A learned potential took the relaxation's first steps, and DFT finished it. No distortion of lower symmetry was looked for, except any that an order of spins or orbitals brings, so the crystal may be unstable against one.", "The hull is built from a list of measured and predicted phases of these elements, in the same method. Most of those were relaxed by a learned potential and then loosely by DFT, which in a few left the potential's cell as it was.", "The energies of the metals with a U, and of O₂, F₂ and Cl₂, each have a shift that is fitted to measured formation enthalpies.", "A label such as O1 counts that element's sites, in the structure's order.", "The formation energy is relative to rhombohedral Sm, Mo's fitted energy and O₂'s fitted energy.", "Sm is calculated as trivalent, with its 4f electrons held in the core, so their moment and levels are left out. Its PAW file is pslibrary's, regenerated with an added f projector that was set by agreement with VASP.", "The gap in r²SCAN+U may be too narrow, but a U on Mo or W can also open a gap in a crystal that is really a metal.", "r²SCAN+U can choose the wrong magnetic order, or give one to a crystal that really has none.", "With a U, an order of the d orbitals can distort a crystal far more than it really does."], "caution": "Some of these results are doubtful; see the notes after them.", "structure": {"origin_choice": 2, "cell": {"a": 7.381, "c": 10.414}, "sites": [["Sm", "8c", 0, 0, 0], ["Mo", "8d", 0, 0, 0.5], ["O", "4a", 0, 0.25, 0.125], ["O", "8e", 0, 0.25, 0.4164], ["O", "16f", 0.2081, 0.0383, 0.6322]], "relaxed_in": "r²SCAN+U (U = 2.7 eV on Mo)", "before_relaxation": {"source": "a calculated one from the Materials Project", "space_group": "Fd-3m", "origin_choice": 2, "cell": {"a": 10.402}, "sites": [["Sm", "16c", 0, 0, 0], ["Mo", "16d", 0.5, 0.5, 0.5], ["O", "8a", 0.125, 0.125, 0.125], ["O", "48f", 0.4166, 0.125, 0.125]]}}, "values": {"formation_energy_eV_per_atom": -2.931, "energy_above_hull_meV_per_atom": 0, "band_gap_eV": 0.8, "gap_is_direct": false, "least_direct_gap_eV": 1.21, "density_g_per_cm3": 7.08, "volume_Å3_per_atom": 12.89, "magnetic_order_without_4f_moments": "ferromagnetic", "kind_of_order_is_decided_in_this_method": true, "net_moment_without_4f_moments_μB_per_formula_unit": 4.0, "dimensions_of_bonding": 3, "is_polar": false, "nearest_neighbours_Å": {"Mo–O": 2.01, "Sm–O": 2.26}, "neighbours": {"Sm": "8 O at 2.26 to 2.57 Å", "Mo": "6 O (2 at 2.01, 2 at 2.04 and 2 at 2.08 Å) [MoO₆ octahedron, angles 81 to 99°]", "O1": "4 Sm at 2.26 Å", "O2": "2 Mo at 2.04 Å (129° apart) and 2 Sm at 2.53 Å", "O3": "2 Mo at 2.01 and 2.08 Å (129° apart) and 2 Sm at 2.48 and 2.57 Å"}, "shortest_distances_of_other_pairs_Å": {"Sm–Sm": 3.69, "Sm–Mo": 3.69, "Mo–Mo": 3.69}, "lowest_mixture_of_other_formulas": [{"formula": "SmMoO4", "space_group": "C2/c", "share_of_atoms": 0.545, "formation_energy_eV_per_atom": -2.882, "structure_is_from": "Alexandria"}, {"formula": "SmMoO3", "space_group": "Pnma", "share_of_atoms": 0.455, "formation_energy_eV_per_atom": -2.944, "structure_is_by_analogy": true}], "energy_above_that_mixture_meV_per_atom": -20}, "measured": ["The measured magnetic order of its Mo atoms is ferromagnetic (quoted by Gardner et al., arXiv:0906.3661, 2009).", "A real order can be non-collinear, or repeat over a longer distance than any of the few arrangements that are calculated."], "notes_on_the_results": {"notes": ["The crystal's relaxation began in space group Fd-3m with 22 atoms in the primitive cell, and didn't keep that symmetry.", "Through its 8 O, Sm shares edges with 6 Sm and 6 Mo. Through its 6 O, Mo shares edges with 6 Sm, and corners with 6 Mo (Mo–O–Mo 129°).", "No other structure of this formula was found to lie lower.", "The relaxed crystal is itself among the listed phases, one built by analogy with a form of Nd₂Mo₂O₇.", "Holding 4f in the core leaves false steps in formation energy from one lanthanide to the next. In our tests against measurement, and relative to La₂O₃, the sesquioxides in plain r²SCAN are bound too weakly by 0.4 eV for each Pr, 0.25 for Nd and 0.1 for Sm, and too strongly by up to 0.1 for Tb to Er and 0.2 for Tm. Gd's and Lu's, with 4f in the valence, are 0.15 and 0.2 too weak on that scale. The steps are smaller in alloys. The energy above the hull mostly cancels these steps. A frozen 4f shell overstates the lanthanides' contraction. In our r²SCAN tests against measured cells, insulators' volumes were typically 2% too large with Pr or Nd and 1 to 2% too small with Dy to Tm, against 0.5% too large with Y, La or Lu. Sm's empty 4f level may really lie below the conduction band, and narrow the gap. In r²SCAN+U, our DFT code puts Mo₂O₃, of which our lists have no measured sample, 0.2 eV per Mo below a mixture of Mo and MoO₂, with the metal at its fitted energy. VASP, whose U acts on other orbitals, puts it 0.1 eV above. So the energy of a reaction in which trivalent Mo changes its valence is unsure by a few tenths of an eV per Mo, which can bear on the energy above the hull. The U also works against Mo–Mo bonds, and removes the pairs of MoO₂'s measured structure.", "The gap depends on the magnetic order: on the k-points of the final runs in r²SCAN+U, an order with opposed spins at +13.8 meV per Mo has a gap about 0.3 eV wider than the given order's.", "Occupations of the d shells' natural orbitals, out of 1 for each spin, with U = 2.7 eV on Mo: Mo, majority 0.98, 0.96, 0.38, 0.36, 0.30 and minority 0.33, 0.31, 0.18, 0.14, 0.12.", "The electrons with a U may settle in several states, and this is the lowest that a search found in this cell. The orbitals with a U have less symmetry than the starting structure, and the atoms were free to follow.", "The band gap is indirect, from a point near k = (0.67, 0.25, 0.01) to Γ. Both edges of the gap belong to the majority spin. The least direct gap within one spin lies at a point near k = (0.25, 0.65, 0.01). Here k is in the reciprocal axes of the conventional cell."]}, "run_times": {"relaxation_and_ground_state": ["The learned potential PET-OMat, first guess at the structure, which DFT may not use (22 atoms): 11 s on 4 vCPUs (AMD EPYC).", "Our DFT code, r²SCAN+U single point (22 atoms, 3×3×3 k-mesh, spin-polarised): 10 s on 4 vCPUs (AMD EPYC).", "Our DFT code, r²SCAN+U search for the lowest filling of the orbitals, 3 runs (22 atoms, 2×2×2 k-mesh, spin-polarised, light settings): 12 s to 5.0 min each on 4 vCPUs (AMD EPYC), summing to 6.0 min.", "Our DFT code, r²SCAN+U single point, 9 runs (22 atoms): from 7 s (16 k-points, spin-polarised, light settings) to 19 s (4×4×4 k-mesh, spin-polarised, light settings) on 4 vCPUs (AMD EPYC), summing to 2.0 min.", "Our DFT code, r²SCAN+U single point, 8 runs (spin-polarised): from 12 s (22 atoms, 4×4×4 k-mesh, light settings) to 56 s (44 atoms, 32 k-points, light settings) on 16 vCPUs (AMD EPYC), summing to 3.9 min.", "Our DFT code, r²SCAN+U relaxation, 9 runs (spin-polarised): from 16 s (22 atoms, 5×5×5 k-mesh, 2 steps) to 2.7 min (44 atoms, 64 k-points, 2 steps) on 16 vCPUs (AMD EPYC), summing to 9.7 min.", "Our DFT code, r²SCAN+U single point with band energies, 3 runs (22 atoms, 128 k-points, spin-polarised): from 17 s (bands at 43 k-points) to 27 s (bands at 73 k-points) on 16 vCPUs (AMD EPYC), summing to 63 s.", "Together these used 4.5 vCPU-hours."]}}